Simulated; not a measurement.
{"formula": "Ba7SnBi2O2", "space_group": "I4/mmm", "property": "relaxed structure and formation energy", "method": {"name": "r²SCAN+rVV10", "program": "dft"}, "notes": ["A learned potential took the relaxation's first steps, and DFT finished it. No distortion of lower symmetry was looked for, except any that an order of spins or orbitals brings, so the crystal may be unstable against one.", "The hull is built from a list of measured and predicted phases of these elements, in the same method. Most of those were relaxed by a learned potential and then loosely by DFT, which in a few left the potential's cell as it was.", "Without spin–orbit coupling, which lowers free atoms of Tl, Pb, Bi and Po, the cohesive energy is too high.", "A label such as Ba1 counts that element's sites, in the structure's order.", "Our list of phases has no other structure of this formula, so none was compared.", "Without spin–orbit coupling, the gap in r²SCAN+rVV10 of a compound of Pb, Bi or Po can be far wider than the real one, as it is in PbTe and Bi₂Te₃."], "caution": "Some of these results are doubtful; see the notes after them.", "structure": {"cell": {"a": 5.357, "c": 29.175}, "sites": [["Ba", "2a", 0, 0, 0], ["Ba", "4e", 0, 0, 0.1987], ["Ba", "8g", 0, 0.5, 0.0937], ["Sn", "2b", 0, 0, 0.5], ["Bi", "4e", 0, 0, 0.3204], ["O", "4e", 0, 0, 0.0955]], "relaxed_in": "r²SCAN+rVV10", "before_relaxation": {"source": "a calculated one from the Alexandria database", "space_group": "I4/mmm", "cell": {"a": 5.447, "c": 29.595}, "sites": [["Ba", "2a", 0, 0, 0], ["Ba", "4e", 0, 0, 0.1991], ["Ba", "8g", 0, 0.5, 0.0941], ["Sn", "2b", 0, 0, 0.5], ["Bi", "4e", 0, 0, 0.3204], ["O", "4e", 0, 0, 0.0952]]}}, "values": {"formation_energy_eV_per_atom": -1.701, "energy_above_hull_meV_per_atom": 6, "cohesive_energy_eV_per_atom": 4.19, "band_gap_eV": 0.05, "gap_is_direct": false, "least_direct_gap_eV": 0.09, "density_g_per_cm3": 6.07, "volume_Å3_per_atom": 34.89, "magnetic_order": "none", "formation_energy_with_spin_orbit_eV_per_atom": -1.693, "band_gap_with_spin_orbit_eV": 0.0, "states_at_fermi_level_with_spin_orbit_per_eV_per_atom": null, "dimensions_of_bonding": 3, "is_polar": false, "nearest_neighbours_Å": {"Ba–O": 2.68, "Ba–Bi": 3.55, "Ba–Sn": 3.79}, "neighbours": {"Ba1": "2 O at 2.79 Å (180° apart) and 4 Sn at 3.79 Å", "Ba2": "1 O at 3.01 Å and 5 Bi (1 at 3.55 and 4 at 3.83 Å)", "Ba3": "2 O at 2.68 Å (178° apart), 2 Bi at 3.67 Å, 6 Ba (4 at 3.79 and 2 at 3.83 Å) and 2 Sn at 3.83 Å", "Sn": "12 Ba (4 at 3.79 and 8 at 3.83 Å) [cuboctahedron]", "Bi": "9 Ba (1 at 3.55, 4 at 3.67 and 4 at 3.83 Å)", "O": "6 Ba (4 at 2.68, 1 at 2.79 and 1 at 3.01 Å) [OBa₆ octahedron, uneven bonds]"}, "lowest_mixture_of_other_formulas": [{"formula": "Ba4Bi2O", "space_group": "I4mm", "share_of_atoms": 0.583, "formation_energy_eV_per_atom": -1.729, "structure_is_from": "the Materials Project"}, {"formula": "Ba3SnO", "space_group": "Pm-3m", "share_of_atoms": 0.417, "formation_energy_eV_per_atom": -1.674, "structure_is_from": "the Materials Project"}], "energy_above_that_mixture_meV_per_atom": 6}, "notes_on_the_results": {"notes": ["The values with spin–orbit coupling rest on a further run, with no atom moved. All the others leave it out. Its states at the Fermi level have no value with spin–orbit coupling, since the mesh of k-points doesn't resolve so few.", "With a gap as narrow as this crystal's, r²SCAN+rVV10 can put the wrong valley lowest, as it does in Ge.", "The formation energy is relative to bcc Ba, grey Sn, rhombohedral Bi and O₂ molecules.", "No moments survive from a start with parallel spins.", "The band gap is indirect, from Γ to the zone-boundary point k = (0, 0, 1). At their nearest, the two edges' k-points lie 0.22 Å⁻¹ apart. The least direct gap lies at the zone-boundary point k = (0, 0, 1). Here k is in the reciprocal axes of the conventional cell.", "With spin–orbit coupling it has no gap, as the valence and conduction bands touch."], "on_the_method": {"known_error": "On compounds with a large volume per atom in our tests, it missed measured formation enthalpies by 0.06 eV per atom and volumes by 1.7% on average. Its competing phases and elements may have used any of our builds. Put on one zero, their energies agreed within 0.13 meV per atom in nine of ten, but about one magnetic run in fifty ended in another state."}}, "run_times": {"relaxation_and_ground_state": ["The learned potential PET-MAD, first guess at the structure, which DFT may not use (12 atoms): 10 s on 4 vCPUs (AMD EPYC).", "r²SCAN+rVV10 single point, 5 runs (12 atoms): from 9 s (49 k-points, light settings) to 16 s (72 k-points) on 4 vCPUs (AMD EPYC), summing to 71 s.", "r²SCAN+rVV10 single point (12 atoms, 243 k-points): 10 s on 16 vCPUs (AMD EPYC).", "r²SCAN+rVV10 relaxation (12 atoms, 49 k-points, 6 steps): 23 s on 16 vCPUs (AMD EPYC).", "r²SCAN+rVV10 single point with band energies, 2 runs (12 atoms, 128 k-points): 8 s (bands at 12 k-points) and 13 s (bands at 66 k-points) on 16 vCPUs (AMD EPYC).", "r²SCAN+rVV10 single point with band energies, 4 runs (12 atoms, 128 k-points): from 19 s (bands at 7 k-points) to 23 s (bands at 3 k-points) on 4 vCPUs (AMD EPYC), summing to 83 s.", "r²SCAN+rVV10+SOC single point with band energies (12 atoms, 72 k-points, bands at 10 k-points): 18 s on 16 vCPUs (AMD EPYC).", "r²SCAN+rVV10+SOC single point with density of states (12 atoms, 49 k-points, 392-point k-mesh for the density of states): 1.9 min on 16 vCPUs (AMD EPYC).", "Together these used 60 vCPU-minutes."]}}